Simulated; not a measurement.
{"formula": "BaSr2Cu", "space_group": "Pnna", "property": "orbital make-up of the electronic states", "method": {"name": "r²SCAN, with Löwdin's projections of the states", "program": "our DFT code", "known_error": "In our tests on 61 crystals, our DFT code and VASP agreed within 0.05 eV on a centre and 1 point on a share nine times in ten, but another choice of orbitals often changes a share by 10 to 60% of itself, and typically moves a centre by 0.1 eV, or by 0.3 for an early metal's d and 0.7 for a metal's p."}, "notes": ["Our DFT code projects the states on free atoms' orbitals, made orthogonal by Löwdin's method, and our own script averages over energy, so counts and shares are approximate.", "A shell's centre is the mean energy of the middle 80% of its filled states, over all its element's atoms, and its marks are the means around their 10% and 90% points. Its count includes its share of the bonds, so a formally empty shell has one too.", "Energies are from the Fermi level, and states are counted down to −12 eV, or −17 for Ba 5p. A shell may have gaps between its marks, so its centre is a mean and needn't be a level. Weight in a distant band can pull a mark far out, and the centre too.", "Densities of states are of both spins, and are converged to about 5%, except beside narrow peaks and in dips. Those at the Fermi level are averaged over about 0.1 eV, so beside a steep edge they take in its tail.", "The rest of the states lies in shells that aren't named, such as most elements' outer s, or in no orbital, as between the atoms. Most metals' empty p shells aren't projected on, so their neighbours' counts and shares take in part of that weight.", "The empty d shells of Ba and Sr are projected on for the shares, and not for the counts.", "The d shells of Ba and Sr are wide enough to take in part of the neighbours' states, so their weight at the Fermi level can be too high.", "These states are calculated without spin–orbit coupling, which would split Ba 5p.", "The remaining notes are on the crystal's structure and ground state.", "r²SCAN can give a metal moments that are too large, or that the real one lacks, and can choose the wrong order."], "caution": "The crystal's structure or ground state is in some doubt; see the notes after the results.", "structure": {"cell": {"a": 7.792, "b": 7.287, "c": 13.47}, "sites": [["Ba", "4d", 0.0768, 0.25, 0.25], ["Sr", "8e", 0.0792, 0.2409, 0.5764], ["Cu", "4c", 0.25, 0, 0.4159]], "relaxed_in": "r²SCAN", "starting_structure": "a calculated one from the Alexandria database"}, "values": {"filled_shells": {"Ba 5p": {"electrons_per_atom": 6.0, "centre_eV": -14.56, "lower_mark_eV": -14.6, "upper_mark_eV": -14.5}, "Cu 3d": {"electrons_per_atom": 9.9, "centre_eV": -3.05, "lower_mark_eV": -3.1, "upper_mark_eV": -3.0}}, "states_at_the_fermi_level_per_eV_per_atom": 0.96, "mean_states_per_eV_per_atom_in_ranges_from_the_fermi_level": {"−1.5 to 0 eV": 0.66, "−0.3 to 0 eV": 0.82, "0 to 0.3 eV": 1.09, "0 to 1.5 eV": 1.48}, "shares_at_the_fermi_level_percent": {"Sr 4d": 38, "Ba 5d": 32, "Cu 3d": 1, "the rest": 29}, "states_at_the_fermi_level_per_eV_per_atom_of_its_element": {"Ba 5d": 1.22, "Sr 4d": 0.74, "Cu 3d": 0.033}}, "ground_state": {"method": "r²SCAN", "program": "our DFT code", "energy_above_hull_meV_per_atom": 79, "magnetic_order": "ferromagnetic", "kind_of_order_is_decided_in_this_method": false}, "notes_on_the_results": {"notes": ["Within 1.5 eV of the Fermi level the density of states, per eV and atom and averaged over about 0.1 eV, is highest (1.79) at +0.95 eV. Within 1.5 eV of the Fermi level it is lowest (0.39) at the lower end of that range.", "The remaining notes are on the crystal's structure and ground state.", "The magnetic order is undecided, since no order with opposed spins was tried."]}, "run_times": {"this_property": ["Our DFT code, r²SCAN single point with density of states, 2 runs (16 atoms, 75 k-points, 405-point k-mesh for the density of states, spin-polarised): 2.1 to 2.3 min each on 16 vCPUs (AMD EPYC).", "Of these, the runs added for the analysis of the shells (methods run: r²SCAN) used 33 vCPU-minutes.", "Of these, the runs added for the analysis of the Fermi level (methods run: r²SCAN) used 37 vCPU-minutes.", "A calculation may also rest on runs that weren't added for it."]}}